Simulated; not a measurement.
{"formula": "RbNaSn2Br6", "space_group": "R3", "property": "relaxed structure and formation energy", "method": {"name": "r²SCAN+rVV10", "program": "dft"}, "notes": ["A learned potential took the relaxation's first steps, and DFT finished it. No distortion of lower symmetry was looked for, except any that an order of spins or orbitals brings, so the crystal may be unstable against one.", "The values with spin–orbit coupling rest on a further run, with no atom moved. All the others leave it out.", "The hull is built from a list of measured and predicted phases of these elements, in the same method. Most of those were relaxed by a learned potential and then loosely by DFT, which in a few left the potential's cell as it was.", "A label such as Sn1 counts that element's sites, in the structure's order.", "The formation energy is relative to bcc Rb, bcc Na, grey Sn and solid Br₂.", "Our list of phases has no other structure of this formula, so none was compared.", "The gap of a halide in r²SCAN+rVV10 is typically 25 to 35% too narrow, by our tests.", "With spin–orbit coupling a gap in r²SCAN+rVV10 is usually too narrow, so it needn't be nearer the real one than the gap without."], "values": {"formation_energy_eV_per_atom": -1.224, "energy_above_hull_meV_per_atom": 64, "cohesive_energy_eV_per_atom": 3.0, "band_gap_eV": 1.93, "gap_is_direct": false, "least_direct_gap_eV": 1.99, "density_g_per_cm3": 3.87, "volume_Å3_per_atom": 35.43, "magnetic_order": "none", "formation_energy_with_spin_orbit_eV_per_atom": -1.217, "band_gap_with_spin_orbit_eV": 1.68, "least_direct_gap_with_spin_orbit_eV": 1.72, "dimensions_of_bonding": 3, "is_polar": true, "nearest_neighbours_Å": {"Sn–Br": 2.79, "Na–Br": 2.98, "Rb–Br": 3.36}, "neighbours": {"Rb": "6 Br (3 at 3.36 and 3 at 3.55 Å) [RbBr₆ octahedron, angles 79 to 108°]", "Na": "6 Br (3 at 2.98 and 3 at 3.02 Å) [NaBr₆ octahedron, angles 82 to 100°]", "Sn1": "6 Br (3 at 2.81 and 3 at 3.18 Å)", "Sn2": "6 Br (3 at 2.79 and 3 at 3.19 Å)", "Br1": "2 Sn at 2.79 and 3.18 Å, 1 Na at 3.02 Å and 1 Rb at 3.36 Å", "Br2": "2 Sn at 2.81 and 3.19 Å, 1 Na at 2.98 Å and 1 Rb at 3.55 Å"}, "lowest_mixture_of_other_formulas": [{"formula": "RbSn2Br5", "space_group": "I4/mcm", "share_of_atoms": 0.8, "formation_energy_eV_per_atom": -1.161, "structure_is_from": "the Materials Project"}, {"formula": "NaBr", "space_group": "Fm-3m", "share_of_atoms": 0.2, "formation_energy_eV_per_atom": -1.8, "structure_is_from": "the Materials Project"}], "energy_above_that_mixture_meV_per_atom": 64}, "structure": {"cell": {"a": 7.646, "c": 20.993}, "sites": [["Rb", "3a", 0, 0, 0], ["Na", "3a", 0, 0, 0.4846], ["Sn", "3a", 0, 0, 0.2863], ["Sn", "3a", 0, 0, 0.7971], ["Br", "9b", 0.0036, 0.592, 0.0578], ["Br", "9b", 0.0191, 0.3494, 0.8846]], "relaxed_in": "r²SCAN+rVV10", "before_relaxation": {"source": "a calculated one from the Alexandria database", "space_group": "R3", "cell": {"a": 7.826, "c": 21.124}, "sites": [["Rb", "3a", 0, 0, 0], ["Na", "3a", 0, 0, 0.4814], ["Sn", "3a", 0, 0, 0.2807], ["Sn", "3a", 0, 0, 0.7896], ["Br", "9b", 0.0106, 0.5904, 0.0501], ["Br", "9b", 0.0268, 0.3375, 0.878]]}}, "notes_on_the_results": {"notes": ["Through its 6 Br, Na shares a face with 1 Sn, edges with 3 Sn, and corners with 3 Sn. Through its 6 Br, Sn1 shares a face with 1 Na, and corners with 3 Na and 6 Sn (Sn–Br–Sn 133 to 151°). Through its 6 Br, Sn2 shares edges with 3 Na, and corners with 6 Sn (Sn–Br–Sn 133 to 151°). That count leaves out Rb.", "No moments survive from a start with parallel spins.", "The band gap is indirect, from Γ to a point near k = (0, 0, 0.33). At their nearest, the two edges' k-points lie 0.10 Å⁻¹ apart. The least direct gap lies at a point near k = (0, 0, 0.15). Here k is in the reciprocal axes of the conventional cell."], "on_the_method": {"known_error": "On compounds with a large volume per atom in our tests, it missed measured formation enthalpies by 0.06 eV per atom and volumes by 1.7% on average. Its competing phases and elements may have used any of our builds. Put on one zero, their energies agreed within 0.13 meV per atom in nine of ten, but about one magnetic run in fifty ended in another state."}}, "run_times": {"relaxation_and_ground_state": ["The learned potential PET-MAD, first guess at the structure, which DFT may not use (10 atoms): 21 s on 4 vCPUs (Intel Xeon).", "r²SCAN+rVV10 single point, 2 runs (10 atoms): 9 s (25 k-points) and 19 s (3×3×3 k-mesh, spin-polarised) on 4 vCPUs (Intel Xeon).", "r²SCAN+rVV10 relaxation (10 atoms, 3×3×3 k-mesh, 9 steps): 35 s on 4 vCPUs (Intel Xeon).", "r²SCAN+rVV10 relaxation (10 atoms, 5×5×5 k-mesh, 2 steps): 6 s on 16 vCPUs (Intel Xeon).", "r²SCAN+rVV10 single point with band energies (10 atoms, 3×3×3 k-mesh, bands at 51 k-points): 13 s on 16 vCPUs (Intel Xeon).", "r²SCAN+rVV10 single point with band energies, 4 runs (10 atoms, 3×3×3 k-mesh): from 12 s (bands at 7 k-points) to 31 s (bands at 33 k-points) on 4 vCPUs (Intel Xeon), summing to 82 s.", "r²SCAN+rVV10+SOC single point with band energies, 2 runs (10 atoms, 25 k-points): 6 s (bands at 10 k-points) and 12 s (with a search for the band edges over many further k-points) on 16 vCPUs (Intel Xeon).", "Together these used 21 vCPU-minutes."]}}